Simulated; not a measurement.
{"formula": "SrSn3O4", "space_group": "P-62c", "property": "spin–orbit splittings at the band edges", "method": {"name": "r²SCAN with spin–orbit coupling", "program": "dft", "known_error": "In our tests on 11 semiconductors with no atom heavier than tellurium, r²SCAN's split-off energies were typically 5% under the measured ones (in Carrier and Wei, arXiv:cond-mat/0403409), while its gaps are usually too narrow, and its spin splittings have had only one test against measurement (Sakano et al., arXiv:1205.3005)."}, "notes": ["The bands, and so the gap, were made self-consistent with spin–orbit coupling, with no atom moved.", "The remaining notes are on the crystal's structure and ground state.", "The gap in r²SCAN is typically 20 to 30% too narrow, by our tests."], "structure": {"cell": {"a": 7.501, "c": 5.97}, "sites": [["Sr", "2c", "1/3", "2/3", 0.25], ["Sn", "6h", 0.3423, 0.1632, 0.25], ["O", "2d", "2/3", "1/3", 0.25], ["O", "6g", 0.3898, 0, 0]], "relaxed_in": "r²SCAN", "starting_structure": "a calculated one, made by putting other elements into a structure from the Materials Project or the Crystallography Open Database and relaxing it with the learned potential PET-OMat"}, "values": {"r²SCAN_gap_without_the_coupling_eV": 2.0, "r²SCAN_gap_with_the_coupling_eV": 2.0, "valence_top_at": "Γ", "conduction_bottom_at": "Γ", "valence_spin_splitting_meV": 0, "valence_spin_splitting_coefficient_α_eV_Å": "under 0.05", "conduction_spin_splitting_meV": 0, "conduction_spin_splitting_coefficient_α_eV_Å": "under 0.05"}, "ground_state": {"method": "r²SCAN", "program": "dft", "energy_above_hull_meV_per_atom": 72, "magnetic_order": "none"}, "notes_on_the_results": {"notes": ["Without the coupling, neither edge is a threefold level that lies clear of the other bands, so no split-off energy is given.", "Spins at the valence edge: the band's two branches lie within 1 meV of each other. Near Γ they have no splitting that is linear in k, or one with a coefficient under 0.05 eV Å.", "Spins at the conduction edge: the band's two branches lie within 1 meV of each other. Near Γ they have no splitting that is linear in k, or one with a coefficient under 0.05 eV Å."]}, "run_times": {"this_property": ["r²SCAN+SOC single point with band energies (16 atoms, 36 k-points, with a search for the band edges over many further k-points): 40 s on 16 vCPUs (AMD EPYC)."]}}